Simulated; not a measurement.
{"formula": "YVO2(SeO3)2", "space_group": "Aem2", "property": "vacancy", "of": {"defect": "Y vacancy", "charge": 0}, "method": {"name": "r²SCAN supercell, relaxed in a fixed cell", "program": "dft", "known_error": "In 25 pure metals the vacancy's energy was 0.3 eV from the measured one on average and up to 1.1 eV off, and five vacancies other than O's in compounds with a gap were 0.2 to 1.1 eV too low; no alloy or metallic compound was checked, and of magnetic compounds only two oxides, whose O vacancies were 0.3 and 0.9 eV too high."}, "notes": ["Only the neutral defect was calculated, though in a crystal with a gap a charged one may cost less.", "The remaining notes are on the crystal's structure and ground state.", "The gap in r²SCAN is typically 20 to 30% too narrow, by our tests."], "structure": {"cell": {"a": 10.58, "b": 7.255, "c": 8.055}, "sites": [["Y", "4a", 0, 0, 0], ["V", "4b", 0.5, 0, 0.0095], ["Se", "4c", 0.2021, 0.25, 0.311], ["Se", "4c", 0.2738, 0.25, 0.8523], ["O", "4b", 0.5, 0, 0.2079], ["O", "4c", 0.1229, 0.25, 0.9269], ["O", "4c", 0.1375, 0.25, 0.5093], ["O", "4c", 0.4664, 0.25, 0.4711], ["O", "8d", 0.1122, 0.0697, 0.2433], ["O", "8d", 0.3242, 0.0626, 0.9665]], "relaxed_in": "r²SCAN", "starting_structure": "a measured one from the Crystallography Open Database"}, "values": {"formation_energy_with_its_atom_put_in_its_element_eV": null, "element_as": null, "change_of_net_moment_muB": null}, "ground_state": {"method": "r²SCAN", "program": "dft", "energy_above_hull_meV_per_atom": 14, "magnetic_order": "none"}, "notes_on_the_results": {"notes": ["Its energy isn't settled. The crystal itself has a lower form, into which the defect lets it relax. With the atom put back, the supercell of 96 atoms relaxes to 10 meV per atom under the crystal, or 0.99 eV in all. There V has moved furthest, by 0.21 Å, and to within 0.1 Å the space group is Pc. In a supercell of 96 atoms that repeats every 10.8 Å, the calculation gave 14.19 eV for the vacancy, against hcp Y (space group P6_3/mmc, ferromagnetic in r²SCAN, unlike the real metal; the moments lower that metal by about 40 meV per Y atom). The vacancy is set against the supercell relaxed without it, which lies 0.99 eV under the undistorted crystal. The cell's net moment changed by 1.00 μB. A lone vacancy's energy in this crystal may be very different, so nothing here counts as a value. A learned potential (PET-OMat) finds the crystal itself ready to distort, as DFT does, so DFT started from the undistorted crystal. There was no general search for other minima, and one may be lower. Eight further starting structures for DFT had a new bond between two of the vacancy's anions, or one anion moved into the empty site. One of the second kind gave the lowest form. Its lead over the other forms may include the crystal's own gain."]}, "run_times": {"this_property": ["The learned potential PET-OMat, relaxations of a supercell with a vacancy (95 atoms, 1 defect position): 2.3 min on 16 vCPUs (AMD EPYC).", "r²SCAN relaxation in a fixed cell, 19 runs (9 k-points): from 66 s (95 atoms, 10 steps) to 7.0 min (95 atoms, spin-polarised, 28 steps) on 16 vCPUs, summing to 55 min.", "r²SCAN single point, 20 runs: from 53 s (96 atoms, 16 k-points) to 86 s (95 atoms, 16 k-points, spin-polarised) on 16 vCPUs (AMD EPYC), summing to 23 min.", "r²SCAN single point, 2 runs (24 atoms): 17 s (36 k-points) and 26 s (64 k-points) on 4 vCPUs (AMD EPYC).", "Together these used 21 vCPU-hours.", "Its runs, timed or not, include those on the perfect crystal, but not any shared ones behind its element's energy."]}}